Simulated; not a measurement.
{"title": "On amorphous AlF₃, one Al atom takes 3 CH₃ in exchange for the surface's halide", "sort": "ligand exchange", "process": "A model of a step in thermal atomic layer etching. Materials and reagents are varied systematically, so this pair needn't be a known or workable etch.", "surface": "amorphous AlF₃. The reacting atom is one of the top Al atoms, chosen for its low coordination. It starts with 5 F as neighbours, of which 1 F is terminal.", "notation": "Each energy is that of its equation's right side less the left, so it's negative where energy is released. What isn't in square brackets is a gas.", "series": [{"series": "On fluorides and fluorinated surfaces, a metal atom takes 3 CH₃ in exchange for the surface's halide", "what_changes": "the surface", "here": "amorphous AlF₃"}, {"series": "On surfaces of AlF₃, a metal atom takes 3 CH₃ in exchange for the surface's halide", "what_changes": "the face or the site", "here": "amorphous AlF₃"}, {"series": "On amorphous AlF₃, one Al atom takes 3 of an anionic ligand in exchange for the surface's halide", "what_changes": "the ligand", "here": "CH₃"}, {"series": "On amorphous AlF₃, one Al atom takes one CH₃ after another", "what_changes": "their number", "here": 3}, {"series": "On fluorides and fluorinated surfaces, a metal atom takes as many CH₃ as its valence", "what_changes": "the surface", "here": "amorphous AlF₃"}], "method": {"slab": "The slab is the lowest of 16 melts that were quenched within about 25 ps by the learned potential PET-MAD with D3(BJ). Both its sides were relaxed in r²SCAN+rVV10 before its lowest atoms were held. For this record DFT relaxed all but the 46 held atoms of the slab's 104 (Al₂₆F₇₈), in a periodic cell of 11.80 by 11.80 Å at 90° (1.39 nm²) that is 30 Å high.", "dft": "Plane-wave PAW DFT in our DFT code, with a cutoff of 570 eV (around which the plane waves fade out), the Γ point alone, Gaussian smearing of 0.02 eV and a dipole correction. Each gas is one molecule in a box, at the same cutoff. Structures were converged on r²SCAN+rVV10's own forces, to 0.03 eV/Å unless a doubt says otherwise, by our optimiser, in which a learned potential only chooses the next point. Each energy is then a single point with a search for lower electronic states, magnetic ones included. The values in HSE06-D3(BJ), rev-vdW-DF2, RPBE and ωB97M-V are such single points on r²SCAN+rVV10's structures, and not those methods' own minima or saddles. RPBE has no dispersion term, so can put a state that dispersion binds, as it does a large adsorbed molecule, far too high.", "search": "Each changed surface was searched with the potential PET-MAD-S 1.6, learned from r²SCAN without spin, with D3(BJ) added, in 432 to 576 relaxations from random starts, short hot dynamics, ligands placed anew and hops of anions. Only forms in which every ligand is whole and bonded to the reacting atom, and no other metal atom has moved by over 1.6 Å, were counted. Those counts include a deeper search, from new starts and with more moves of anions, for the surface with 2 CH₃ on its Al atom and 2 F fewer, the surface with 3 CH₃ on its Al atom and 3 F fewer and the surface without its Al atom and 3 F. The vacancy was also searched without the limit on moves, which gained 0.1 eV at most. Molecules' shapes and spins were searched with the learned potential OrbMol-v2. DFT relaxed the lowest one or few of each, and its own lowest is given. A lower form may exist."}, "known_errors": ["This sort missed our check against the temperatures at which chlorosilanes and TiCl₄ begin to etch fluoride powders, which tests only an order. Over 17 cases, the energy of an atom's whole removal from one flat face in r²SCAN+rVV10 put 28 of 38 like pairs (74%) in the measured order, where the mark was 75% and chance gives 50%. Those cases rest on seven slabs, and no other ligand or sort of surface was tested.", "A search with twice the effort and another seed led DFT to a form of one of the changed surfaces over 0.1 eV lower in 11 of 46 repeated cases (by up to 1.33 eV). Those repeats were made without any deeper search. On halides, slabs with 1.5 to 2.1 times the atoms changed 12 cases' energies by 0.076 eV on average (2.1% of their mean size), and by at most 0.22. VASP, on the same structures and where it found the same total moments, changed 26 cases' energies by 0.035 eV on average (1.3% of their mean size), and by at most 0.18. A finer k-mesh changed 24 cases' energies by 0.007 eV on average (0.2% of their mean size), and by at most 0.08.", "With two or more ligands on the atom, one search alone can miss a far lower form. ", "Molecules and crystals passed our check of the changes between like cases, against measured or tabulated enthalpies, which include the vibrations that these energies lack. r²SCAN+rVV10's mean errors, with their shares of the enthalpies' mean size, were 0.17 eV (5%) for 19 sublimations of halides, 0.10 eV (9%) for 13 gaseous dimers and adducts, 0.31 eV (33%) for 9 gas reactions that each exchange two to four F for Cl (half of it from InF₃ alone) and 0.33 eV (35%) for 4 reactions that form gaseous acetylacetonates. In the first two groups its values mostly lie above the enthalpies. On r²SCAN+rVV10's structures the four shares were 4, 8, 50 and 52% in HSE06-D3(BJ); 11, 10, 39 and 46% in rev-vdW-DF2; 43, 42, 41 and 53% in RPBE; 4, 5, 35 and 24% in ωB97M-V.", "Energies are electronic ones, extrapolated to no smearing, with no zero-point, thermal or entropy terms and no spin–orbit coupling. They hold for this slab and coverage, and the slab's size wasn't varied for this case.", "These are differences between minima. No barrier was calculated, nor any decomposition of the ligands, and each gas is the one written molecule, though some would condense or form larger ones."], "doubts": ["An amorphous surface has many unlike sites, and this is one site of one small model."], "values": [{"quantity": "energy to take up the last ligand from its acid", "definition": "[the surface with 2 CH₃ on its Al atom and 2 F fewer] + CH₄ → [the surface with 3 CH₃ on its Al atom and 3 F fewer] + HF", "eV": {"r²SCAN+rVV10": 3.01, "HSE06-D3(BJ)": 2.82, "rev-vdW-DF2": 2.87, "RPBE": 2.98, "ωB97M-V": 2.94}, "agreement": "The 4 methods with dispersion agree on the sign, and span 0.19 eV, or 6% of r²SCAN+rVV10's value. RPBE, without dispersion, has the same sign as r²SCAN+rVV10."}, {"quantity": "energy for the atom to leave with its ligands", "definition": "[the surface with 3 CH₃ on its Al atom and 3 F fewer] → [the surface without its Al atom and 3 F] + Al(CH₃)₃", "eV": {"r²SCAN+rVV10": 2.34, "HSE06-D3(BJ)": 2.03, "rev-vdW-DF2": 1.79, "RPBE": 0.11, "ωB97M-V": 2.22}, "agreement": "The 4 methods with dispersion agree on the sign, and span 0.55 eV, or 24% of r²SCAN+rVV10's value. RPBE, without dispersion, has the same sign as r²SCAN+rVV10."}, {"quantity": "energy for the atom to leave as its plain halide", "definition": "[the starting surface] → [the surface without its Al atom and 3 F] + AlF₃", "eV": {"r²SCAN+rVV10": 4.39, "HSE06-D3(BJ)": 3.93, "rev-vdW-DF2": 3.69, "RPBE": 2.43, "ωB97M-V": 4.2}, "agreement": "The 4 methods with dispersion agree on the sign, and span 0.70 eV, or 16% of r²SCAN+rVV10's value. RPBE, without dispersion, has the same sign as r²SCAN+rVV10."}, {"quantity": "energy of the whole removal from this site", "definition": "[the starting surface] + 3 CH₄ → [the surface without its Al atom and 3 F] + Al(CH₃)₃ + 3 HF", "eV": {"r²SCAN+rVV10": 10.36, "HSE06-D3(BJ)": 9.51, "rev-vdW-DF2": 9.42, "RPBE": 8.03, "ωB97M-V": 9.98}, "agreement": "The 4 methods with dispersion agree on the sign, and span 0.94 eV, or 9% of r²SCAN+rVV10's value. RPBE, without dispersion, has the same sign as r²SCAN+rVV10."}, {"quantity": "dimerisation energy of the product", "definition": "2 Al(CH₃)₃ → (Al(CH₃)₃)₂", "eV": {"r²SCAN+rVV10": -1.12, "HSE06-D3(BJ)": -1.05, "rev-vdW-DF2": -0.88, "RPBE": -0.45, "ωB97M-V": -0.97}, "agreement": "The 4 methods with dispersion agree on the sign, and span 0.24 eV, or 21% of r²SCAN+rVV10's value. RPBE, without dispersion, has the same sign as r²SCAN+rVV10."}, {"quantity": "energy to take up the last ligand from another reagent", "definition": "[the surface with 2 CH₃ on its Al atom and 2 F fewer] + Al(CH₃)₃ → [the surface with 3 CH₃ on its Al atom and 3 F fewer] + AlF(CH₃)₂", "eV": {"r²SCAN+rVV10": 0.84, "HSE06-D3(BJ)": 0.78, "rev-vdW-DF2": 0.77, "RPBE": 0.92, "ωB97M-V": 0.82}, "agreement": "The 4 methods with dispersion agree on the sign, and span 0.07 eV, or 8% of r²SCAN+rVV10's value. RPBE, without dispersion, has the same sign as r²SCAN+rVV10."}, {"quantity": "energy of the whole removal from this site by that reagent", "definition": "[the starting surface] + 2 Al(CH₃)₃ → [the surface without its Al atom and 3 F] + 3 AlF(CH₃)₂", "eV": {"r²SCAN+rVV10": 3.85, "HSE06-D3(BJ)": 3.39, "rev-vdW-DF2": 3.11, "RPBE": 1.85, "ωB97M-V": 3.64}, "agreement": "The 4 methods with dispersion agree on the sign, and span 0.74 eV, or 19% of r²SCAN+rVV10's value. RPBE, without dispersion, has the same sign as r²SCAN+rVV10."}], "notes": ["In the search for the surface with 2 CH₃ on its Al atom and 2 F fewer, DFT met a form 0.32 eV lower in which a ligand was no longer bonded to the reacting atom. That form was passed over, so the state may be metastable.", "In the search for the surface with 3 CH₃ on its Al atom and 3 F fewer, the learned potential met a form 0.76 eV below its own lowest, in which a ligand was no longer bonded to the reacting atom, and which DFT didn't calculate. That form was passed over, so the state may be metastable."], "states": {"about": "All of these are r²SCAN+rVV10's, unless a key names another method. An atom's number is its place in the cell, and a bonded neighbour is any atom within about 1.3 times the sum of the covalent radii. A slab's gap and edges are those of the whole thin slab at its k-points, surface states and underside included, so they aren't the material's own. Where a molecule has no bound empty level, its LUMO is a state of its box. The dipole is the whole cell's, and is positive where its positive end is on top. Numbers differ from state to state. Positions are those of the reacting atom, its ligands and their bonded neighbours, or of the atoms around a vacancy, with the vacuum along +z.", "each": [{"state": "the starting surface", "formula": "Al₂₆F₇₈", "bonded_neighbours_Å": {"Al17": "F99 1.64, F79 1.80, F37 1.80, F102 1.83, F95 1.86"}, "bonds_that_tie_it_to_the_surface_Å": {"Al17": [1.8, 1.8, 1.83, 1.86]}, "bader_charges_e": {"Al17": 2.64}, "gap_eV": {"r²SCAN+rVV10": 6.56, "HSE06-D3(BJ)": 7.94}, "band_edges_from_the_vacuum_eV": {"r²SCAN+rVV10": {"highest_filled": -9.36, "lowest_empty": -2.8}, "HSE06-D3(BJ)": {"highest_filled": -10.57, "lowest_empty": -2.63}}, "dipole_e_Å": 0.62, "positions_Å": "Al17 8.90 16.93 15.01; F37 7.12 16.92 14.73; F79 10.69 17.07 14.83; F95 8.91 18.77 14.82; F99 8.87 16.38 16.55; F102 8.98 15.66 13.69"}, {"state": "the surface with 2 CH₃ on its Al atom and 2 F fewer", "formula": "Al₂₆C₂H₆F₇₆", "other_starts_relaxed_by_dft_lie_higher_by_eV": [0.15, 0.22], "bonded_neighbours_Å": {"Al17": "F95 1.83, F37 1.84, F79 1.85, C103 1.92, C107 2.35"}, "bonds_that_tie_it_to_the_surface_Å": {"Al17": [1.83, 1.84, 1.85]}, "ligands'_bonds_to_metal_atoms_Å": ["CH₃: C103–Al17 1.92", "CH₃: C107–Al17 2.35, C107–Al24 2.02"], "rise_from_its_starting_place_Å": 0.37, "bader_charges_e": {"Al17": 2.53, "C103": -0.75, "C107": -0.69, "sum over the ligands": -1.48}, "gap_eV": {"r²SCAN+rVV10": 5.48, "HSE06-D3(BJ)": 6.31}, "dipole_e_Å": 1.11}, {"state": "the surface with 3 CH₃ on its Al atom and 3 F fewer", "formula": "Al₂₆C₃H₉F₇₅", "other_starts_relaxed_by_dft_lie_higher_by_eV": [0.0, 0.0, 0.25, 0.25, 0.39], "bonded_neighbours_Å": {"Al17": "F37 1.85, F79 1.85, C102 1.93, C110 2.14, C106 2.38"}, "bonds_that_tie_it_to_the_surface_Å": {"Al17": [1.85, 1.85]}, "ligands'_bonds_to_metal_atoms_Å": ["CH₃: C102–Al17 1.93", "CH₃: C106–Al17 2.38, C106–Al24 2.01", "CH₃: C110–Al14 2.15, C110–Al17 2.14"], "rise_from_its_starting_place_Å": 0.35, "bader_charges_e": {"Al17": 2.5, "C102": -0.73, "C106": -0.67, "C110": -0.92, "sum over the ligands": -2.26}, "gap_eV": {"r²SCAN+rVV10": 5.39, "HSE06-D3(BJ)": 6.2}, "band_edges_from_the_vacuum_eV": {"r²SCAN+rVV10": {"highest_filled": -7.45, "lowest_empty": -2.06}, "HSE06-D3(BJ)": {"highest_filled": -8.11, "lowest_empty": -1.9}}, "dipole_e_Å": 1.25, "positions_Å": "Al14 8.87 19.71 13.24; Al17 8.84 17.30 15.37; Al24 10.02 14.59 12.58; F37 7.03 17.25 15.04; F79 10.63 17.17 14.89; C102 8.94 16.69 17.20; H103 8.02 16.90 17.75; H104 9.11 15.61 17.27; H105 9.76 17.17 17.73; C106 8.71 15.54 13.77; H107 8.82 16.57 13.40; H108 9.11 15.31 14.76; H109 7.67 15.24 13.71; C110 9.01 19.43 15.36; H111 10.01 19.48 15.79; H112 8.30 19.26 16.18; H113 8.75 20.49 15.22"}, {"state": "CH₄", "formula": "CH₄", "bonded_neighbours_Å": {"H1": "C2 1.09"}, "bader_charges_e": {"H1": -0.01, "C2": 0.02}}, {"state": "HF", "formula": "HF", "bonded_neighbours_Å": {"H1": "F2 0.92"}, "bader_charges_e": {"H1": 0.72, "F2": -0.72}}, {"state": "the surface without its Al atom and 3 F", "formula": "Al₂₅F₇₅", "other_starts_relaxed_by_dft_lie_higher_by_eV": [0.28, 0.29, 0.43, 0.45, 0.72], "bonded_neighbours_Å": {"F36": "Al21 1.72, Al14 1.96", "F92": "Al14 1.66", "Al10": "F100 1.73, F44 1.73, F66 1.75, F70 1.76, F59 1.83", "Al14": "F92 1.66, F35 1.85, F45 1.86, F66 1.86, F89 1.87, F36 1.96", "Al21": "F26 1.71, F36 1.72, F37 1.75, F42 1.80, F75 1.82", "Al23": "F76 1.71, F97 1.73, F59 1.74, F96 1.76, F34 1.80", "F96": "Al23 1.76, Al16 1.88", "Al16": "F30 1.63, F87 1.76, F88 1.80, F81 1.87, F96 1.88"}, "gap_eV": {"r²SCAN+rVV10": 6.15, "HSE06-D3(BJ)": 7.52}, "dipole_e_Å": 0.1, "positions_Å": "Al10 11.56 5.80 13.32; Al14 8.76 7.96 13.40; Al16 12.35 1.02 14.53; Al21 5.82 6.28 13.56; Al23 10.15 2.70 12.50; F36 7.53 6.43 13.46; F92 8.89 7.92 15.05; F96 10.89 2.07 13.97"}, {"state": "Al(CH₃)₃", "formula": "AlC₃H₉", "bonded_neighbours_Å": {"Al1": "C2 1.95, C10 1.95, C6 1.95"}, "bader_charges_e": {"Al1": 2.35, "C2": -0.75, "C6": -0.75, "C10": -0.75}, "homo_lumo_gap_eV": {"r²SCAN+rVV10": 5.76, "HSE06-D3(BJ)": 6.41}, "positions_Å": "Al1 8.61 8.16 8.60; C2 8.59 7.18 6.91; H3 7.78 6.46 6.83; H4 8.52 7.86 6.05; H5 9.53 6.63 6.78; C6 7.42 7.62 10.05; H7 7.60 6.58 10.34; H8 7.52 8.23 10.95; H9 6.37 7.66 9.74; C10 9.84 9.66 8.85; H11 9.34 10.53 9.27; H12 10.62 9.39 9.57; H13 10.35 9.97 7.93"}, {"state": "AlF₃", "formula": "AlF₃", "bonded_neighbours_Å": {"Al1": "F4 1.63, F3 1.63, F2 1.63"}, "bader_charges_e": {"Al1": 2.6, "F4": -0.87}}, {"state": "(Al(CH₃)₃)₂", "formula": "Al₂C₆H₁₈", "bonded_neighbours_Å": {"Al1": "C6 1.95, C2 1.96, C15 2.13, C10 2.13", "Al14": "C23 1.95, C19 1.95, C15 2.13, C10 2.13"}, "bader_charges_e": {"Al1": 2.39, "Al14": 2.39, "C23": -0.72}}, {"state": "AlF(CH₃)₂", "formula": "AlC₂H₆F", "bonded_neighbours_Å": {"Al1": "F2 1.66, C3 1.94, C7 1.94"}, "bader_charges_e": {"Al1": 2.41, "F2": -0.89, "C7": -0.77}}]}, "run_times": ["r²SCAN+rVV10 relaxation in our DFT code, with the learned potential PET-MAD choosing the steps, 23 runs (100 to 113 atoms): 39 to 764 s each on 16 vCPUs (AMD EPYC, Intel Xeon).", "r²SCAN+rVV10 single point in our DFT code, with a search for lower electronic states, 23 runs (100 to 113 atoms): 46 to 218 s each on 16 vCPUs (AMD EPYC, AMD EPYC 9755, Intel Xeon).", "search for low forms with the learned potential PET-MAD and D3(BJ), 7 runs (100 to 113 atoms): 778 to 2,733 s each on 16 vCPUs (AMD EPYC, Intel Xeon).", "search for low forms with the learned potential PET-MAD and D3(BJ), 4 runs (100 to 104 atoms): 1,318 to 2,254 s each on 32 vCPUs (AMD EPYC).", "rev-vdW-DF2 single point in our DFT code, with a search for lower electronic states, 5 runs (100 to 113 atoms): 31 to 68 s each on 16 vCPUs (AMD EPYC, Intel Xeon).", "RPBE single point in our DFT code, with a search for lower electronic states, 5 runs (100 to 113 atoms): 21 to 107 s each on 16 vCPUs (AMD EPYC, Intel Xeon).", "HSE06-D3(BJ) single point in our DFT code, with a search for lower electronic states, 2 runs (100 to 104 atoms): 11 s each on one H200.", "ωB97M-V single point in our DFT code, with a search for lower electronic states, 2 runs (100 to 104 atoms): 31 to 33 s each on one H200.", "HSE06-D3(BJ) single point in our DFT code, with a search for lower electronic states, 2 runs (110 to 113 atoms): 320 to 437 s each on 16 vCPUs (Intel Xeon).", "ωB97M-V single point in our DFT code, with a search for lower electronic states, 2 runs (110 to 113 atoms): 811 to 2,126 s each on 16 vCPUs (Intel Xeon).", "search for a molecule's low forms with the learned potential OrbMol-v2, 6 runs (2 to 25 atoms): 12 to 242 s each on 8 vCPUs (AMD EPYC).", "r²SCAN+rVV10 relaxation of a molecule in our DFT code, with the learned potential OrbMol-v2 choosing the steps, 6 runs (2 to 26 atoms): 12 to 42 s each on 16 vCPUs (AMD EPYC).", "r²SCAN+rVV10 single point of a molecule in our DFT code, with a search for lower electronic states, 6 runs (2 to 26 atoms): 29 to 67 s each on 8 vCPUs (AMD EPYC).", "rev-vdW-DF2 single point of a molecule in our DFT code, with a search for lower electronic states, 6 runs (2 to 26 atoms): 18 to 33 s each on 8 vCPUs (AMD EPYC).", "RPBE single point of a molecule in our DFT code, with a search for lower electronic states, 6 runs (2 to 26 atoms): 9 to 19 s each on 8 vCPUs (AMD EPYC).", "HSE06-D3(BJ) single point of a molecule in our DFT code, with a search for lower electronic states, 5 runs (2 to 13 atoms): 19 to 41 s each on 8 vCPUs (AMD EPYC).", "ωB97M-V single point of a molecule in our DFT code, with a search for lower electronic states, 3 runs (2 to 5 atoms): 63 to 72 s each on 8 vCPUs (AMD EPYC).", "HSE06-D3(BJ) single point in our DFT code, with a search for lower electronic states (100 atoms): 17 s on one H100.", "ωB97M-V single point in our DFT code, with a search for lower electronic states (100 atoms): 36 s on one H100.", "a run of our DFT code that needed more memory, 2 runs (10 to 13 atoms): 31 to 49 s each on 8 vCPUs (AMD EPYC).", "ωB97M-V single point of a molecule in our DFT code, with a search for lower electronic states, 3 runs (10 to 26 atoms): 17 to 19 s each on one H200.", "HSE06-D3(BJ) single point of a molecule in our DFT code, with a search for lower electronic states (26 atoms): 14 s on one H200."]}